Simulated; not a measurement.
{"material": "amorphous SiO₂/largely crystalline HfO₂ with an oxide layer of Tm", "family": "dipole layers between amorphous silica and largely crystalline hafnia", "design": {"dopant": "Tm", "codopant": null, "share": 50}, "added_cations_1e14_per_cm2": {"Tm": 7.26}, "method": "Learned potentials made this structure. NEP89 quenched the two films, and PET-MAD relaxed them, and then, with every mass set to 25 u, melted the middle of the stack at 5000 K, held it at 3200 K for 4.5 ps, cooled it to 1400 K in 9 ps and then to 100 K, and relaxed it. r²SCAN in our DFT code at 500 eV (PAW, Γ point, dipole correction) then relaxed it for up to 12 steps, towards 0.12 eV/Å. Atoms tagged 0 stayed where the potentials put them, and those tagged 2 moved as one body. The undoped stacks' and crystalline oxides' values were calculated beforehand in our DFT code, with the same PAW files. A threshold shift is the vacuum step of a blank, which is the same stack with a layer of HfO₂, less this stack's. The learned potential is poor for open 4f shells, so it melted Lu in place of Tm, and only the DFT relaxation tells the two apart. There Tm is trivalent, with its 4f electrons held in the core, so their levels are left out of the gap.", "check_against_measurements": "This method missed its check: for six elements, differences between mean shifts were 0.32 V off, where 0.25 was allowed and predicting no change gives 0.44. That supports a large change's direction, and not its size. The other quantities are unchecked. No measured shift was compared for Tm.", "limits": "There is no silicon channel, gate metal or fixed charge, and the layer was put at the interface by hand. The potentials have no explicit long-range electrostatics. PET-MAD's energies favour large dipoles more than r²SCAN's do, so it probably exaggerates differences between layers. The slab's free faces can set its gap. The melt's height is fixed by an assumed volume for each oxide, which the added thickness mostly repeats.", "note": "This is one small glass. Its step scatters from glass to glass by 0.6 to 1.2 V, depending on the layer, so only the mean of many is a prediction. A state's shares are as our DFT code divides it among the atoms, and another division would give other shares.", "caution": "Some of these results are doubtful; see the notes after them.", "zero_of_the_shifts": "The blank only adds HfO₂ to HfO₂, which should shift nothing, yet its vacuum step lies 0.26 ± 0.05 V from that of the stack with no layer, for an unknown cause. So the zero of these shifts is unsure by about that much, and those from the blank were mostly more negative than the measured ones.", "threshold_shift_of_all_cells_V": {"mean": -0.266, "standard_error": 0.083, "cells": 126, "mean_from_the_stack_with_no_layer": -0.01}, "r2SCAN": {"vacuum_step_hafnia_less_silica_eV": -0.335, "slab_gap_eV": 3.181, "highest_filled_state_shares": {"O": 0.94, "Si": 0.0, "Hf": 0.05, "Tm": 0.01}, "lowest_empty_state_shares": {"O": 0.55, "Si": 0.44, "Hf": 0.0, "Tm": 0.01}, "threshold_shift_V": -0.461, "largest_force_left_eV_per_angstrom": 0.065, "dopants": {"Tm": {"effective_coordination_number": 4.79, "oxygen_bond_angstrom": 2.169, "share_of_its_oxygens_on_Si": 0.57, "share_of_its_oxygens_on_Hf": 0.47}}, "Si_O_Si_bridges": 38, "oxygens_on_one_Si": 19, "O_O_bonds": 0}, "structure_from_the_learned_potentials": {"cell_angstrom": [10.5, 10.5, 29.0], "elements": "O Si O O Si O O O Si O O O Si Si O O Si O O Si Si Si O O O O O O O Si Si O O Si O Si Si O Si O O O O O O O Si O O Si O Si O Si O Si O O O Si O O O Si O O Si Si O O O O O O Hf O O Hf O Hf O Hf O O Hf O O O O O O Hf O O Hf Hf O O Hf O Hf O O O O O O Hf Hf Hf O Hf O Hf Hf O Hf O O O O Hf O O O Hf Hf O O Hf O O O Hf O O Hf O O O Hf O O O O Tm Tm O O O Tm O O Tm O O O Tm Tm Tm Tm O O O", "tags": "11101001111001111000000001101101110011010000100011111010011010010000101122212222121121212211212111112211211111222112112211221221122212111222122111111111111111111111", "positions_angstrom": [[7.107, 8.089, 20.189], [1.129, 8.557, 15.254], [6.057, 6.242, 8.979], [5.727, 4.44, 7.252], [4.951, 7.621, 11.668], [9.86, 3.636, 5.853], [4.069, 10.345, 7.591], [8.096, 8.462, 10.673], [10.348, 3.924, 14.156], [6.822, 3.769, 9.545], [5.98, 6.322, 11.806], [3.89, 1.062, 5.249], [5.192, 7.603, 6.037], [8.903, 8.428, 12.141], [0.554, 5.506, 10.239], [3.155, 5.85, 9.156], [1.591, 6.402, 9.267], [2.062, 2.992, 5.601], [9.553, 6.292, 6.01], [6.739, 4.906, 8.41], [4.602, 10.347, 6.046], [10.162, 10.208, 6.478], [0.714, 2.523, 7.789], [4.682, 3.587, 5.164], [3.867, 2.398, 7.507], [0.016, 7.837, 16.256], [2.332, 2.361, 12.1], [0.279, 1.008, 5.681], [8.727, 2.009, 8.996], [8.395, 8.564, 9.17], [3.622, 2.554, 5.888], [1.588, 7.878, 9.845], [2.003, 10.416, 11.902], [7.333, 5.984, 12.601], [6.201, 0.14, 6.213], [4.479, 6.776, 8.88], [8.081, 9.869, 16.887], [0.277, 4.894, 12.812], [4.22, 1.172, 8.533], [3.241, 1.108, 9.799], [7.399, 4.626, 5.276], [4.439, 8.884, 5.339], [8.222, 4.952, 7.724], [5.248, 6.187, 5.242], [5.832, 1.406, 8.976], [1.017, 6.368, 7.718], [5.783, 4.693, 5.66], [9.318, 7.638, 8.346], [10.17, 7.419, 11.786], [10.152, 5.708, 11.586], [1.115, 10.112, 14.926], [2.1, 1.27, 10.976], [0.653, 1.445, 10.171], [8.778, 4.847, 6.177], [5.564, 8.901, 12.365], [7.301, 9.563, 6.716], [8.658, 9.953, 5.937], [9.866, 5.02, 15.234], [7.306, 0.861, 16.919], [10.303, 7.266, 7.102], [7.315, 1.71, 11.189], [10.142, 0.188, 8.033], [4.367, 7.405, 7.407], [7.167, 2.166, 9.676], [7.586, 9.566, 8.319], [0.325, 8.695, 6.448], [10.347, 1.604, 8.8], [0.586, 2.57, 6.173], [8.521, 5.477, 11.565], [6.732, 8.081, 6.314], [2.577, 8.024, 15.901], [4.593, 7.868, 10.082], [8.812, 9.451, 21.821], [5.312, 6.728, 22.02], [1.813, 8.202, 23.406], [3.485, 1.781, 15.406], [3.554, 1.806, 23.83], [0.059, 0.366, 22.3], [5.306, 4.199, 21.824], [0.059, 5.615, 22.307], [8.102, 9.172, 15.452], [5.314, 8.202, 23.411], [4.52, 2.822, 17.767], [10.453, 8.077, 19.662], [7.06, 0.364, 22.307], [3.664, 2.782, 20.221], [7.058, 1.804, 23.835], [6.986, 3.022, 19.398], [0.062, 9.497, 23.773], [1.81, 6.728, 22.018], [1.194, 3.2, 14.778], [8.128, 1.599, 18.671], [1.809, 1.478, 22.014], [8.807, 6.07, 18.421], [8.806, 2.951, 23.411], [8.838, 9.17, 19.736], [3.777, 4.909, 15.418], [9.382, 2.734, 13.664], [5.791, 5.195, 15.696], [4.74, 9.788, 15.776], [1.807, 2.95, 23.407], [7.066, 9.498, 23.783], [5.166, 7.046, 14.742], [5.55, 5.273, 17.854], [3.562, 7.058, 23.83], [2.274, 7.922, 18.608], [7.277, 0.263, 20.054], [5.429, 1.461, 15.871], [6.809, 6.795, 18.455], [5.188, 4.085, 19.517], [0.059, 1.803, 23.831], [3.56, 5.615, 22.305], [8.811, 6.728, 22.019], [3.664, 9.017, 17.301], [1.586, 9.42, 19.701], [8.809, 1.481, 22.018], [1.979, 4.122, 19.668], [3.583, 5.31, 20.137], [3.564, 9.5, 23.782], [0.064, 7.056, 23.834], [2.29, 10.374, 17.991], [8.761, 4.51, 19.679], [5.318, 9.449, 21.825], [5.31, 1.477, 22.021], [4.992, 7.997, 18.502], [8.813, 8.202, 23.408], [7.059, 5.613, 22.308], [6.887, 5.432, 20.128], [6.162, 3.26, 15.589], [3.559, 0.364, 22.304], [7.05, 4.246, 23.785], [1.816, 9.449, 21.82], [10.446, 0.096, 20.214], [5.306, 2.952, 23.41], [9.511, 2.943, 18.756], [7.176, 6.562, 16.442], [5.601, 9.464, 19.725], [8.801, 4.201, 21.827], [7.064, 7.054, 23.836], [1.807, 4.199, 21.824], [3.46, 1.435, 18.775], [0.052, 4.246, 23.781], [3.555, 4.249, 23.782], [3.57, 10.338, 20.236], [9.271, 10.363, 17.936], [1.755, 8.395, 11.858], [2.56, 3.533, 16.465], [1.839, 5.066, 17.882], [9.131, 9.887, 12.63], [3.494, 7.206, 12.316], [1.989, 1.346, 13.973], [0.179, 5.182, 20.133], [7.218, 5.277, 14.011], [6.094, 9.012, 14.405], [1.846, 2.551, 18.367], [6.411, 0.752, 14.252], [4.994, 0.153, 18.154], [8.06, 1.27, 13.03], [3.187, 6.609, 14.386], [8.833, 6.81, 15.271], [0.55, 6.692, 18.12], [1.218, 7.671, 13.872], [7.994, 7.496, 13.149], [7.469, 8.809, 17.974]]}, "structure_after_r2SCAN": {"cell_angstrom": [10.5, 10.5, 29.0], "elements": "O Si O O Si O O O Si O O O Si Si O O Si O O Si Si Si O O O O O O O Si Si O O Si O Si Si O Si O O O O O O O Si O O Si O Si O Si O Si O O O Si O O O Si O O Si Si O O O O O O Hf O O Hf O Hf O Hf O O Hf O O O O O O Hf O O Hf Hf O O Hf O Hf O O O O O O Hf Hf Hf O Hf O Hf Hf O Hf O O O O Hf O O O Hf Hf O O Hf O O O Hf O O Hf O O O Hf O O O O Tm Tm O O O Tm O O Tm O O O Tm Tm Tm Tm O O O", "tags": "11101001111001111000000001101101110011010000100011111010011010010000101122212222121121212211212111112211211111222112112211221221122212111222122111111111111111111111", "positions_angstrom": [[7.482, 8.164, 20.065], [1.369, 8.651, 15.226], [6.059, 6.243, 8.96], [5.727, 4.44, 7.252], [5.053, 7.701, 11.62], [9.86, 3.636, 5.853], [4.069, 10.345, 7.591], [8.194, 8.526, 10.68], [10.573, 4.006, 14.158], [6.818, 3.767, 9.538], [6.1, 6.416, 11.749], [3.89, 1.062, 5.249], [5.192, 7.603, 6.037], [9.039, 8.5, 12.11], [0.62, 5.535, 10.219], [3.173, 5.846, 9.152], [1.627, 6.436, 9.251], [2.062, 2.992, 5.601], [9.553, 6.292, 6.01], [6.739, 4.906, 8.41], [4.602, 10.347, 6.046], [10.162, 10.208, 6.478], [0.714, 2.523, 7.789], [4.682, 3.587, 5.164], [3.867, 2.398, 7.507], [0.276, 7.945, 16.246], [2.35, 2.499, 12.004], [0.279, 1.008, 5.681], [8.731, 2.023, 8.953], [8.414, 8.581, 9.166], [3.622, 2.554, 5.888], [1.649, 7.918, 9.817], [2.103, 10.523, 11.916], [7.451, 6.075, 12.544], [6.201, 0.14, 6.213], [4.479, 6.776, 8.88], [8.412, 9.974, 16.774], [0.378, 5.004, 12.807], [4.22, 1.172, 8.533], [3.218, 1.137, 9.766], [7.399, 4.626, 5.276], [4.439, 8.884, 5.339], [8.222, 4.952, 7.724], [5.248, 6.187, 5.242], [5.83, 1.407, 8.982], [1.017, 6.368, 7.718], [5.783, 4.693, 5.66], [9.318, 7.638, 8.346], [10.288, 7.474, 11.77], [10.244, 5.772, 11.564], [1.356, 10.203, 14.895], [2.109, 1.349, 10.95], [0.634, 1.432, 10.18], [8.778, 4.847, 6.177], [5.672, 8.985, 12.301], [7.301, 9.563, 6.716], [8.658, 9.953, 5.937], [10.068, 5.061, 15.262], [7.662, 0.972, 16.814], [10.303, 7.266, 7.102], [7.394, 1.725, 11.171], [10.142, 0.188, 8.033], [4.367, 7.405, 7.407], [7.182, 2.168, 9.666], [7.586, 9.566, 8.319], [0.325, 8.695, 6.448], [10.347, 1.604, 8.8], [0.586, 2.57, 6.173], [8.62, 5.569, 11.488], [6.732, 8.081, 6.314], [2.824, 8.111, 15.831], [4.647, 7.91, 10.037], [9.203, 9.523, 21.699], [5.703, 6.8, 21.898], [2.204, 8.275, 23.284], [3.763, 1.838, 15.297], [3.945, 1.879, 23.708], [0.45, 0.438, 22.178], [5.696, 4.271, 21.702], [0.45, 5.687, 22.185], [8.413, 9.263, 15.345], [5.706, 8.274, 23.289], [4.862, 2.871, 17.66], [10.806, 8.153, 19.574], [7.451, 0.436, 22.185], [4.056, 2.84, 20.135], [7.449, 1.876, 23.713], [7.39, 3.098, 19.266], [0.453, 9.57, 23.651], [2.201, 6.8, 21.896], [1.472, 3.341, 14.715], [8.554, 1.681, 18.549], [2.2, 1.551, 21.892], [9.146, 6.144, 18.26], [9.197, 3.023, 23.289], [9.198, 9.254, 19.615], [4.067, 4.945, 15.338], [9.664, 2.773, 13.665], [6.057, 5.247, 15.608], [5.008, 9.828, 15.69], [2.198, 3.022, 23.285], [7.456, 9.57, 23.661], [5.374, 7.088, 14.624], [5.907, 5.327, 17.753], [3.953, 7.13, 23.708], [2.628, 7.976, 18.535], [7.666, 0.359, 19.939], [5.702, 1.519, 15.824], [7.14, 6.877, 18.333], [5.572, 4.138, 19.411], [0.45, 1.875, 23.709], [3.951, 5.687, 22.183], [9.202, 6.801, 21.897], [3.979, 9.066, 17.224], [1.939, 9.481, 19.605], [9.2, 1.553, 21.896], [2.358, 4.205, 19.57], [3.977, 5.376, 20.012], [3.955, 9.572, 23.66], [0.454, 7.128, 23.712], [2.634, 10.436, 17.908], [9.124, 4.596, 19.543], [5.708, 9.521, 21.703], [5.701, 1.549, 21.899], [5.344, 8.072, 18.403], [9.204, 8.274, 23.286], [7.45, 5.686, 22.186], [7.258, 5.509, 20.008], [6.43, 3.31, 15.479], [3.95, 0.437, 22.182], [7.441, 4.318, 23.663], [2.207, 9.522, 21.698], [10.815, 0.189, 20.081], [5.697, 3.024, 23.288], [9.906, 3.054, 18.611], [7.417, 6.711, 16.305], [5.99, 9.554, 19.588], [9.192, 4.273, 21.705], [7.455, 7.126, 23.714], [2.198, 4.271, 21.702], [3.81, 1.501, 18.699], [0.443, 4.318, 23.659], [3.946, 4.322, 23.66], [3.957, 10.394, 20.118], [9.638, 10.423, 17.798], [1.853, 8.479, 11.841], [2.868, 3.57, 16.396], [2.218, 5.14, 17.789], [9.347, 9.956, 12.555], [3.602, 7.29, 12.27], [2.2, 1.434, 13.904], [0.549, 5.274, 19.998], [7.42, 5.309, 13.916], [6.352, 9.044, 14.323], [2.2, 2.617, 18.309], [6.646, 0.77, 14.195], [5.344, 0.236, 18.021], [8.272, 1.354, 13.002], [3.393, 6.639, 14.337], [9.129, 6.917, 15.212], [0.887, 6.74, 18.053], [1.357, 7.745, 13.855], [8.113, 7.586, 13.115], [7.77, 8.939, 17.871]]}, "notes_on_the_results": {"known_limit": "Where our DFT code holds a lanthanide's 4f shell in the core, it uses pslibrary's PAW files with an added f projector. That projector was set by agreement with VASP, so a repeat in VASP isn't wholly independent. "}, "run_times": ["melt and quench of 2 cells with the learned potential PET-MAD, 64 runs (164 atoms): 2,026 to 4,630 s each on 4 vCPUs (AMD EPYC, Intel Xeon).", "r²SCAN relaxation in our DFT code, 127 runs (164 atoms): 117 to 1,345 s each on 16 vCPUs (AMD EPYC, Intel Xeon).", "HSE06 single point in our DFT code, 4 runs (164 atoms): 503 to 930 s each on 16 vCPUs (AMD EPYC, Intel Xeon)."]}